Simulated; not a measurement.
{"title": "The residual resistivity of amorphous Ru36Si24N40", "composition, at.%": {"Ru": 35.7, "Si": 24.3, "N": 40.0}, "series": ["The residual resistivity of amorphous Ru–Si–N with Ru:Si about 3:2", "The residual resistivity of amorphous Ru–Si–N with about 40 at.% N"], "method": "The Kubo–Greenwood formula, summed by our own script on the levels and velocities of plane-wave PAW DFT in VASP 6.6.1, in r²SCAN, PBEsol and LDA, all on structures that PBEsol relaxed at 520 eV on 2×2×2 k-points. Each method has one self-consistent run on each cell, on 8 other inequivalent k-points, at 400 eV, with a Gaussian smearing of 0.1 eV and the PBE PAW datasets N, Si and Ru. The runs have no spin, and no moments were tried. A periodic cell conducts perfectly by itself, so each one's conductivity, as a mean over directions, was summed with an added scattering rate η of 0.1 to 0.5 eV (a Lorentzian's half width), and fitted to 1/(ρ + aη) + cη. The result is the cells' mean ρ, and the extrapolation is our own. The atoms are at rest, so it leaves out phonons, as well as grain boundaries, surfaces, spin–orbit coupling and localisation beyond the cell.", "structures found by": "Three glasses of 140 atoms in a cube were quenched on the learned potential PET-MAD-XS, which has no spin, with every mass set to 40 u. Each random packing was held at 4200 K for 4 ps, cooled to 1260 K at a fixed volume, in 20 ps, and then further at zero pressure. The learned potential PET-MAD relaxed its atoms, and PBEsol then relaxed those and its volume. That is a far faster quench than any real one, and a deposited film may be less dense, differently ordered, partly crystalline or of several phases.", "our tests": "We haven't tested the size of the glass's cell, or the speed of its quench.", "lab check": "This method missed its lab check on glasses. r²SCAN (or PBEsol, for one with moments) was off by a factor of 1.5 on average, where our limit for passing is 1.35, against the measured resistivities of 14 amorphous alloys of transition metals with Si, Al or N. It was too low for 12 of them, and sevenfold too low for the richest in Si. It also put two of Ti with Si in the wrong order, among three pairs that differ only in composition. All were of two elements, only one had N, and none had Cu, Ru, Rh, Ir, B, C, O or two transition metals.", "doubts": ["In our lab check, glasses with 65% of Si or more came out too low, by up to sevenfold.", "Some of these results are doubtful; see the notes after them."], "results": {"r²SCAN": {"the residual resistivity, in µΩ·cm": 423, "the same from each cell alone, µΩ·cm": [395, 487, 386], "the same from η of 0.2 to 0.6 eV, µΩ·cm": 412, "states at the Fermi level, per eV and atom": 0.4}, "PBEsol": {"the residual resistivity, in µΩ·cm": 383, "the same from each cell alone, µΩ·cm": [370, 429, 350], "the same from η of 0.2 to 0.6 eV, µΩ·cm": 376, "states at the Fermi level, per eV and atom": 0.44}, "LDA": {"the residual resistivity, in µΩ·cm": 380, "the same from each cell alone, µΩ·cm": [367, 424, 347], "the same from η of 0.2 to 0.6 eV, µΩ·cm": 373, "states at the Fermi level, per eV and atom": 0.45}}, "the methods' range, as % of their mean": 11, "the relaxed cells, in PBEsol": {"density, g/cm³": 6.71, "shortest and typical distance from an atom of the first element to the nearest of the second, Å": {"Si–Si": [2.41, 2.83], "Si–Ru": [2.26, 2.43], "Si–N": [1.65, 1.73], "Ru–Ru": [2.37, 2.6], "Ru–N": [1.78, 1.96], "N–N": [1.12, 2.67]}}, "the first cell": {"vectors, Å": [[11.939, 0.0, 0.0], [0.0, 11.939, 0.0], [0.0, 0.0, 11.939]], "atoms, Å": [["N", 4.03, 1.1, 1.62], ["N", 4.01, 6.3, 9.48], ["N", 2.66, 4.82, 7.38], ["N", 10.84, 7.11, 11.03], ["N", 0.07, 1.18, 8.6], ["N", 7.93, 10.11, 5.54], ["N", 4.92, 3.73, 8.42], ["N", 0.34, 2.95, 6.25], ["N", 11.1, 6.94, 3.5], ["N", 3.68, 8.53, 2.94], ["N", 10.29, 8.73, 5.3], ["N", 7.66, 8.93, 0.49], ["N", 0.51, 5.02, 11.07], ["N", 8.3, 4.06, 6.29], ["N", 4.66, 7.55, 0.46], ["N", 6.05, 5.15, 5.96], ["N", 3.68, 11.85, 11.4], ["N", 3.44, 1.01, 9.02], ["N", 9.09, 8.76, 3.11], ["N", 6.47, 7.94, 2.75], ["N", 0.41, 5.68, 1.4], ["N", 8.33, 5.08, 10.56], ["N", 4.71, 2.64, 11.43], ["N", 8.21, 6.43, 4.56], ["N", 2.58, 10.11, 8.88], ["N", 8.65, 7.87, 7.28], ["N", 0.74, 9.56, 3.0], ["N", 0.59, 8.27, 0.9], ["N", 2.69, 3.79, 9.99], ["N", 6.9, 2.58, 2.99], ["N", 10.26, 0.78, 6.32], ["N", 0.89, 4.5, 3.9], ["N", 8.23, 11.38, 1.55], ["N", 5.48, 5.11, 1.28], ["N", 9.89, 11.39, 3.88], ["N", 8.8, 5.35, 1.38], ["N", 5.28, 10.44, 3.98], ["N", 11.81, 10.21, 10.2], ["N", 2.71, 9.39, 0.54], ["N", 5.34, 10.14, 1.18], ["N", 1.38, 0.96, 1.03], ["N", 11.03, 2.22, 3.87], ["N", 8.65, 6.6, 1.26], ["N", 6.34, 9.48, 8.59], ["N", 11.1, 5.88, 8.16], ["N", 1.73, 7.2, 3.28], ["N", 11.35, 3.01, 0.94], ["N", 1.59, 7.35, 10.71], ["N", 10.37, 4.77, 5.19], ["N", 3.01, 2.6, 3.34], ["N", 2.27, 3.48, 0.81], ["N", 10.46, 0.82, 1.63], ["N", 9.98, 10.1, 7.9], ["N", 3.35, 10.3, 6.04], ["N", 1.13, 8.03, 6.06], ["N", 3.03, 1.15, 6.42], ["Si", 11.69, 1.3, 0.46], ["Si", 5.07, 8.5, 1.89], ["Si", 0.98, 4.14, 9.72], ["Si", 9.96, 1.04, 4.64], ["Si", 9.62, 7.43, 4.22], ["Si", 2.54, 2.02, 1.77], ["Si", 0.53, 5.98, 3.05], ["Si", 10.25, 8.61, 7.08], ["Si", 6.29, 1.55, 6.02], ["Si", 3.59, 4.72, 8.85], ["Si", 1.91, 0.31, 11.38], ["Si", 2.56, 4.04, 4.23], ["Si", 8.04, 2.22, 11.29], ["Si", 5.03, 1.05, 0.17], ["Si", 9.95, 11.16, 2.13], ["Si", 9.27, 9.93, 4.49], ["Si", 11.19, 1.92, 7.2], ["Si", 8.36, 7.41, 8.99], ["Si", 11.57, 3.63, 4.77], ["Si", 6.67, 5.2, 10.01], ["Si", 4.11, 10.14, 11.76], ["Si", 2.01, 8.6, 2.09], ["Si", 0.66, 4.18, 0.63], ["Si", 10.26, 2.5, 2.29], ["Si", 4.63, 0.01, 9.83], ["Si", 3.49, 3.88, 11.57], ["Si", 7.01, 10.58, 0.54], ["Si", 8.74, 4.66, 4.61], ["Si", 0.39, 6.69, 11.89], ["Si", 6.38, 6.77, 4.07], ["Si", 3.76, 7.47, 8.12], ["Si", 8.97, 10.56, 9.3], ["Si", 7.13, 1.23, 8.4], ["Si", 7.95, 8.1, 1.94], ["Ru", 1.69, 1.78, 9.41], ["Ru", 0.25, 7.37, 7.69], ["Ru", 11.59, 0.23, 10.29], ["Ru", 9.31, 4.11, 11.89], ["Ru", 7.1, 1.2, 1.45], ["Ru", 2.38, 9.07, 7.21], ["Ru", 4.2, 9.22, 4.91], ["Ru", 1.25, 8.84, 9.64], ["Ru", 9.26, 0.28, 11.88], ["Ru", 10.29, 10.08, 11.43], ["Ru", 9.94, 5.88, 9.78], ["Ru", 10.6, 8.44, 9.58], ["Ru", 8.3, 3.72, 2.41], ["Ru", 9.9, 4.56, 7.34], ["Ru", 4.12, 4.68, 5.8], ["Ru", 6.3, 3.59, 0.41], ["Ru", 0.27, 8.35, 4.33], ["Ru", 4.11, 1.88, 5.0], ["Ru", 6.35, 3.66, 4.6], ["Ru", 8.64, 2.12, 6.78], ["Ru", 2.46, 6.58, 6.41], ["Ru", 7.68, 1.31, 4.18], ["Ru", 5.04, 2.48, 2.63], ["Ru", 6.59, 3.75, 7.3], ["Ru", 7.25, 9.25, 10.28], ["Ru", 11.01, 2.89, 9.24], ["Ru", 4.45, 9.55, 9.37], ["Ru", 4.58, 1.93, 7.63], ["Ru", 5.16, 11.77, 2.73], ["Ru", 6.83, 0.18, 10.66], ["Ru", 9.24, 1.0, 9.39], ["Ru", 3.57, 6.8, 4.04], ["Ru", 6.97, 8.93, 6.84], ["Ru", 2.36, 2.95, 6.58], ["Ru", 3.37, 7.8, 11.04], ["Ru", 4.96, 5.81, 11.56], ["Ru", 9.11, 7.77, 11.57], ["Ru", 5.97, 7.23, 8.95], ["Ru", 8.54, 11.43, 7.06], ["Ru", 0.57, 4.65, 7.5], ["Ru", 5.17, 7.15, 6.09], ["Ru", 10.94, 8.98, 1.91], ["Ru", 5.89, 11.26, 7.82], ["Ru", 0.82, 10.07, 11.87], ["Ru", 7.53, 6.33, 6.75], ["Ru", 6.34, 11.21, 5.3], ["Ru", 6.02, 2.83, 9.8], ["Ru", 8.54, 3.54, 9.25], ["Ru", 4.97, 5.14, 3.04], ["Ru", 3.17, 11.53, 7.56]]}, "notes_on_the_results": {"doubts": ["Above about 300 µΩ·cm, localisation and the functionals' too small gaps matter, so the true value may be far higher.", "Up to 4 of a cell's light atoms ended within 1.6 Å of another, and so are bonded to each other.", "Its elements have begun to part, on the scale of the whole cell, so the value may depend on the cell's size.", "Its Si atoms have on average 2.8 N within 2.2 Å. So fast a quench keeps much of the melt's chemical order, and a real film may have more such bonds, and another resistivity.", "A relaxation stopped early, with forces of up to 0.31 eV/Å and pressures of up to 0.0 GPa."]}, "run_times": ["melting and quenching, on the learned potential PET-MAD-XS, 3 runs (140 atoms): 867 to 913 s each on 4 vCPUs (Intel Xeon).", "relaxations with the learned potential PET-MAD, and not DFT, 3 runs (140 atoms): 20 to 34 s each on 4 vCPUs (AMD EPYC, Intel Xeon).", "PBEsol relaxation, in VASP, 9 runs (140 atoms): 384 to 2,703 s each on 32 vCPUs (AMD EPYC, Intel Xeon).", "r²SCAN single point with optical matrix elements, in VASP, 3 runs (140 atoms): 546 to 2,462 s each on 32 vCPUs (AMD EPYC).", "PBEsol single point with optical matrix elements, in VASP, 3 runs (140 atoms): 508 to 729 s each on 32 vCPUs (AMD EPYC).", "LDA single point with optical matrix elements, in VASP, 3 runs (140 atoms): 584 to 752 s each on 32 vCPUs (AMD EPYC, Intel Xeon)."]}